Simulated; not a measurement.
{"formula": "Ba2Ge", "space_group": "Pnma", "property": "point defect", "of": {"defect": "Ga on Ge's site"}, "method": {"name": "DD-RSH-CAM supercell at one k-point, with the atoms held where r²SCAN left them after a search in PBEsol, and corrected for its size", "program": "VASP 6.6.1, with our DFT code for the band gap and the permittivities, and pydefect 0.10.1 for the correction", "known_error": "Four deep acceptors' levels were 0.4 to 1.2 eV deeper than measured."}, "notes": ["Charges from +3 to −1 were calculated, in a supercell of 48 atoms whose images lie 13.2 Å apart. There, at one mean-value k-point, away from Γ, VASP relaxed 17 defect structures with PBEsol, and then, with r²SCAN, the best at each charge that the defect held. A relaxation stops, often at its first step in the second functional, once it is predicted to gain under 4 meV more in the first or 8 meV in the second, and that gain is counted. One that runs out of steps may have up to 50 meV left. The size correction (after Kumagai and Oba) uses a static permittivity of 25 to 38 by axis, from our DFT code's perturbation theory with r²SCAN. That functional gives this crystal a direct gap of only 0.19 eV, so the permittivity is a rough one, from a coarse k-mesh that avoids the points of high symmetry."], "caution": "Some of these results are doubtful; see the notes after them.", "structure": {"cell": {"a": 8.485, "b": 5.443, "c": 10.143}, "sites": [["Ba", "4c", 0.0173, 0.25, 0.1716], ["Ba", "4c", 0.1466, 0.25, 0.5846], ["Ge", "4c", 0.2491, 0.25, 0.9017]], "relaxed_in": "r²SCAN", "starting_structure": "a measured one from the Crystallography Open Database"}, "values": {"host_band_gap_eV": 0.19, "stable_charges": [0], "further_charges_may_be_stable": true, "transition_levels": []}, "ground_state": {"method": "r²SCAN", "program": "our DFT code", "energy_above_hull_meV_per_atom": 0, "magnetic_order": "none"}, "notes_on_the_results": {"notes": ["Those differ slightly, which adds to the error of any difference between the runs, and can by itself fail a check.", "VASP then ran DD-RSH-CAM on three of the defect's structures and on the perfect cell, with the atoms held. Those are the states that were stable in r²SCAN or might become so, and the hybrid hasn't tested any other charge. The valence-band top is the perfect cell's highest level, moved by r²SCAN's step from its k-point to the true top, and the gap of 0.2 eV is DD-RSH-CAM's by our DFT code. DD-RSH-CAM's share of exact exchange falls from 100% at short range to 6% at long range, which is the inverse of the crystal's electronic permittivity, and is half way between at 0.4 Å.", "The defect is neutral at every Fermi level, with no level found in the gap. No positive state was found to be stable in the gap (though the crossing (+1/0) lies only 0.01 eV inside the valence band). No negative state was found to be stable in the gap (though the crossing (0/−1) lies only 0.02 eV inside the conduction band).", "Counting from the valence-band top, the study from r²SCAN's energies, in HSE06's gap of 0.3 eV, has (0/−1) at 0.30 eV. That puts (0/−1) 0.01 eV below HSE06's conduction-band bottom.", "At a charge of 0, with one unpaired electron and 39% of the atoms' spin on one Ga, it has 7 Ba at 3.33 to 3.70 Å, where Ge had 7 Ba at 3.33 to 3.61 Å.", "By a count of its electrons this Ga is a single acceptor, with a closed shell at a charge of −1. That misses being stable by no more than this method can err, so it may well be stable. In our runs such a defect very seldom keeps an odd electron at every Fermi level, so another stable charge and its level may well have been missed. Only the nearest neighbours are listed, so longer bonds may be left out.", "The remaining notes are on the crystal's structure and ground state.", "In r²SCAN, a gap as narrow as this crystal's is often half the real one, or less."]}, "run_times": {"this_property": ["Our DFT code, r²SCAN DFPT permittivity and Born charges with their ground state (12 atoms, 90 k-points, further k-points of its own for the field's response): 1.8 min on 16 vCPUs (AMD EPYC).", "Our DFT code, RPA@r²SCAN dielectric matrix at one q-point with its ground state (12 atoms, 2 k-points, 1,954 empty bands, 150 eV screening cutoff): 72 s on 16 vCPUs (AMD EPYC).", "Our DFT code, DD-RSH-CAM single point (12 atoms, 32 k-points): 1.9 min on 32 vCPUs (AMD EPYC).", "Our DFT code, DD-RSH-CAM's screened stand-in single point with band energies, 2 runs (12 atoms, 32 k-points): 2.4 min (bands at 2 k-points) and 2.4 min (bands at 4 k-points) on 32 vCPUs (AMD EPYC).", "Our DFT code, r²SCAN single point, 2 runs (12 atoms): 12 s (24 k-points) and 19 s (90 k-points) on 4 vCPUs (AMD EPYC).", "Our DFT code, HSE06 single point with band energies, 2 runs (12 atoms, 32 k-points): 1.9 min (bands at 2 k-points) and 2.0 min (bands at 4 k-points) on 32 vCPUs (AMD EPYC).", "Our DFT code, r²SCAN single point with band energies (12 atoms, 54 k-points, bands at 4 k-points): 17 s on 4 vCPUs (AMD EPYC).", "Our DFT code, r²SCAN DFPT permittivity and Born charges with their ground state (12 atoms, 24 k-points): 3.1 min on 16 vCPUs (AMD EPYC).", "Our DFT code, r²SCAN DFPT Γ-point phonons with their ground state (12 atoms, 24 k-points): 9.8 min on 16 vCPUs (AMD EPYC).", "pydefect, finite-size charge corrections, 21 runs: 2 to 3 s each on 4 vCPUs (AMD EPYC), summing to 49 s.", "Its runs, timed or not, include those on the perfect crystal, and the semilocal search for the defect's structures."]}}